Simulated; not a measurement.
{"formula": "LaGdZn2Sb2O2", "space_group": "P4mm", "property": "band gap", "method": {"name": "HSE06, without phonons or spin–orbit coupling", "program": "dft", "known_error": "In our tests on 27 semiconductors to which it gave under 1 eV, HSE06 missed the measured gap by 0.2 eV on average."}, "notes": ["Whether the gap is direct is judged in the zone of the magnetic cell, which is twice as large as the crystal's primitive cell and folds its bands.", "HSE06 with spin–orbit coupling isn't set up here for magnets.", "Spin–orbit coupling, which is left out, may change this gap.", "The remaining notes are on the crystal's structure and ground state.", "The ground state's two gaps alone don't show whether spin–orbit coupling has inverted the bands.", "r²SCAN can choose the wrong magnetic order, or give one to a crystal that really has none."], "values": {"band_gap_eV": 0.78, "gap_type": "direct", "least_direct_gap_eV": 0.78, "band_gap_with_spin_orbit_eV": null}, "structure": {"cell": {"a": 4.163, "c": 9.543}, "sites": [["La", "1a", 0, 0, 0], ["Gd", "1b", 0.5, 0.5, 0.2326], ["Zn", "2c", 0.5, 0, 0.6165], ["Sb", "1a", 0, 0, 0.4352], ["Sb", "1b", 0.5, 0.5, 0.7979], ["O", "2c", 0.5, 0, 0.1254]], "relaxed_in": "r²SCAN", "starting_structure": "a calculated one from the Open Quantum Materials Database"}, "ground_state": {"method": "r²SCAN", "program": "dft", "energy_above_hull_meV_per_atom": 6, "band_gap_eV": 0.41, "band_gap_with_spin_orbit_eV": 0.19, "magnetic_order": "antiferromagnetic"}, "run_times": {"this_property": ["HSE06 single point with band energies, 2 runs (16 atoms, 32 k-points, bands at 2 k-points, spin-polarised): 77 to 82 s each on 16 vCPUs (Intel Xeon).", "PBEsol+U single point, 2 runs (16 atoms, 9 k-points, spin-polarised): 9 to 11 s each on 4 vCPUs (Intel Xeon).", "PBEsol+U search for the lowest filling of the orbitals (16 atoms, 9 k-points, spin-polarised, light settings): 11 s on 4 vCPUs (Intel Xeon).", "Together these used 44 vCPU-minutes."]}}